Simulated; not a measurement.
{"formula": "K2MgHfTe4", "space_group": "P2/m", "property": "electric field gradients and quadrupole couplings", "method": {"name": "r²SCAN+rVV10", "program": "dft", "known_error": "In our tests on 74 crystals, 83 quadrupole couplings of various elements lay typically 10% from the measured ones, and within 25% four times in five, though small ones can be far off."}, "notes": ["The gradients are for atoms at rest. Vzz is the tensor's principal value of largest size. A coupling is the size of eQVzz/h, for the isotope's tabulated quadrupole moment Q (Stone, IAEA, INDC(NDS)-0833, 2021). A site's number counts its element's sites in the structure's order.", "Spin–orbit coupling is left out, which can move the gradients at and beside Hf and Te. In our tests it moved some heavy elements' by next to nothing, and Bi's in Bi₂Se₃ by over half.", "The remaining notes are on the crystal's structure and ground state.", "Without spin–orbit coupling, a narrow gap in r²SCAN+rVV10 of a compound of Sb, Te, Hg or Tl can be too wide as well as too narrow.", "With spin–orbit coupling a gap in r²SCAN+rVV10 is usually too narrow, so it needn't be nearer the real one than the gap without."], "values": {"sites": {"K1": {"Vzz_1e21_V_per_m2": -1.05, "asymmetry": 0.37, "isotope": "39K", "quadrupole_coupling_size_MHz": 1.53, "highest_NQR_line_MHz": 0.783}, "K2": {"Vzz_1e21_V_per_m2": -1.33, "asymmetry": 0.01, "isotope": "39K", "quadrupole_coupling_size_MHz": 1.93, "highest_NQR_line_MHz": 0.966}, "Mg": {"Vzz_1e21_V_per_m2": 0.71, "asymmetry": 0.01, "Vzz_axis": "towards a neighbouring Te", "isotope": "25Mg", "quadrupole_coupling_size_MHz": 3.42, "highest_NQR_line_MHz": 1.02}, "Hf": {"Vzz_1e21_V_per_m2": -9.51, "asymmetry": 0.32, "isotope": "177Hf", "quadrupole_coupling_size_MHz": 775, "highest_NQR_line_MHz": 164}, "Te1": {"Vzz_1e21_V_per_m2": 5.55, "asymmetry": 0.03}, "Te2": {"Vzz_1e21_V_per_m2": -11.2, "asymmetry": 0.53}}}, "structure": {"cell": {"a": 7.467, "b": 4.255, "c": 8.416, "beta": 107.1}, "sites": [["K", "1a", 0, 0, 0], ["K", "1e", 0.5, 0.5, 0], ["Mg", "1f", 0, 0.5, 0.5], ["Hf", "1g", 0.5, 0, 0.5], ["Te", "2m", 0.2396, 0, 0.6964], ["Te", "2n", 0.2747, 0.5, 0.2983]], "relaxed_in": "r²SCAN+rVV10", "starting_structure": "a calculated one from the Alexandria database"}, "ground_state": {"method": "r²SCAN+rVV10", "program": "dft", "energy_above_hull_meV_per_atom": 4, "magnetic_order": "none"}, "run_times": {"this_property": ["r²SCAN+rVV10 single point with electric field gradients (8 atoms, 160 k-points): 27 s on 4 vCPUs (Intel Xeon)."]}}